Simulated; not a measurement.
{"material": "amorphous SiO₂/largely crystalline HfO₂ with an oxide layer of 75% Dy and 25% Ti", "family": "dipole layers between amorphous silica and largely crystalline hafnia", "design": {"dopant": "Dy", "codopant": "Ti", "share": 25}, "added_cations_1e14_per_cm2": {"Dy": 5.44, "Ti": 1.81}, "method": "Learned potentials made this structure. NEP89 quenched the two films, and PET-MAD relaxed them, and then, with every mass set to 25 u, melted the middle of the stack at 5000 K, held it at 3200 K for 4.5 ps, cooled it to 1400 K in 9 ps and then to 100 K, and relaxed it. r²SCAN in our DFT code at 500 eV (PAW, Γ point, dipole correction) then relaxed it for up to 12 steps, towards 0.12 eV/Å. Atoms tagged 0 stayed where the potentials put them, and those tagged 2 moved as one body. The undoped stacks' and crystalline oxides' values were calculated beforehand in our DFT code, with the same PAW files. A threshold shift is the vacuum step of a blank, which is the same stack with a layer of HfO₂, less this stack's. The learned potential is poor for open 4f shells, so it melted Y in place of Dy, and only the DFT relaxation tells the two apart. There Dy is trivalent, with its 4f electrons held in the core, so their levels are left out of the gap.", "check_against_measurements": "This method missed its check: for six elements, differences between mean shifts were 0.32 V off, where 0.25 was allowed and predicting no change gives 0.44. That supports a large change's direction, and not its size. The other quantities are unchecked. Measured with Dy alone, in other stacks: about −0.25 V from a 1 nm cap, of which an unknown share reached the interface (Van Elshocht et al., Journal of Vacuum Science and Technology B 27, 209, 2009). Measured with Ti alone, in other stacks: about +0.25 V for 1 nm of its oxide (Maeng et al., Applied Physics Letters 96, 082905, 2010).", "limits": "There is no silicon channel, gate metal or fixed charge, and the layer was put at the interface by hand. The potentials have no explicit long-range electrostatics. PET-MAD's energies favour large dipoles more than r²SCAN's do, so it probably exaggerates differences between layers. The slab's free faces can set its gap. The melt's height is fixed by an assumed volume for each oxide, which the added thickness mostly repeats.", "note": "This is one small glass. Its step scatters from glass to glass by 0.6 to 1.2 V, depending on the layer, so only the mean of many is a prediction. A state's shares are as our DFT code divides it among the atoms, and another division would give other shares.", "caution": "Some of these results are doubtful; see the notes after them.", "zero_of_the_shifts": "The blank only adds HfO₂ to HfO₂, which should shift nothing, yet its vacuum step lies 0.26 ± 0.05 V from that of the stack with no layer, for an unknown cause. So the zero of these shifts is unsure by about that much, and those from the blank were mostly more negative than the measured ones. This layer's mean shift is negative from the blank and positive from the stack with no layer, so the calculation doesn't show which way it moves a threshold.", "threshold_shift_of_all_cells_V": {"mean": -0.188, "standard_error": 0.069, "cells": 127, "mean_from_the_stack_with_no_layer": 0.077}, "r2SCAN": {"vacuum_step_hafnia_less_silica_eV": -1.292, "slab_gap_eV": 3.334, "highest_filled_state_shares": {"O": 0.95, "Si": 0.02, "Hf": 0.01, "Dy": 0.01, "Ti": 0.01}, "lowest_empty_state_shares": {"O": 0.23, "Si": 0.0, "Hf": 0.09, "Dy": 0.01, "Ti": 0.66}, "threshold_shift_V": 0.838, "largest_force_left_eV_per_angstrom": 0.067, "dopants": {"Dy": {"effective_coordination_number": 5.38, "oxygen_bond_angstrom": 2.286, "share_of_its_oxygens_on_Si": 0.62, "share_of_its_oxygens_on_Hf": 0.5}, "Ti": {"effective_coordination_number": 4.18, "oxygen_bond_angstrom": 1.879, "share_of_its_oxygens_on_Si": 0.11, "share_of_its_oxygens_on_Hf": 0.78}}, "Si_O_Si_bridges": 39, "oxygens_on_one_Si": 18, "O_O_bonds": 0}, "structure_from_the_learned_potentials": {"cell_angstrom": [10.5, 10.5, 29.0], "elements": "O O Si Si Si O O O Si O O Si O O Si O Si O Si Si O O O O O Si O Si O O O O Si O Si Si O O Si O O O O Si O O O O O O Si O O Si O O O O O O Si O Si O Si Si O O O Si Si O O O O O O O Hf O O Hf O Hf O Hf Hf O Hf O Hf Hf O O Hf O O O Hf O O O O O O Hf O O Hf O O Hf O O Hf O Hf O Hf O Hf Hf Hf O Hf O Hf O O O Hf O O O O O O O O O Hf O O Hf O O Dy O O Ti O Dy Dy O O Dy O Dy O Dy O Ti O O O", "tags": "111000111001100110111010000111100000001000100111101011110011111010111000221111211121221112211211222122211221112111112111122122111212121122111112111111111111111111111", "positions_angstrom": [[4.958, 9.168, 10.388], [10.33, 1.199, 9.363], [10.057, 6.186, 10.104], [5.177, 0.056, 6.77], [10.236, 8.836, 7.156], [8.065, 0.122, 8.47], [3.238, 3.369, 12.286], [1.894, 10.469, 10.438], [6.592, 1.187, 12.488], [1.141, 4.42, 7.55], [4.697, 5.555, 5.59], [2.094, 0.102, 12.056], [4.917, 7.522, 12.33], [2.021, 5.082, 5.185], [1.091, 3.98, 5.984], [4.877, 4.384, 16.25], [2.358, 1.933, 16.036], [6.965, 6.523, 6.733], [9.371, 10.404, 9.428], [4.874, 5.077, 9.401], [0.948, 6.328, 9.222], [5.476, 10.496, 8.333], [8.683, 6.558, 9.224], [4.266, 1.364, 6.371], [8.49, 2.088, 6.741], [3.159, 6.142, 5.716], [2.283, 10.496, 5.4], [5.321, 0.197, 9.938], [10.232, 4.872, 11.011], [1.807, 2.606, 10.138], [7.253, 8.032, 11.197], [9.384, 10.019, 6.36], [2.674, 8.983, 5.914], [4.204, 9.258, 6.491], [2.622, 1.268, 6.384], [8.585, 3.684, 6.397], [8.774, 4.814, 7.577], [2.877, 6.382, 7.303], [1.488, 1.219, 9.428], [6.706, 0.15, 6.164], [2.934, 7.616, 5.032], [1.292, 8.655, 6.745], [3.56, 0.602, 12.488], [8.154, 0.487, 6.892], [1.854, 2.555, 5.805], [9.034, 9.924, 10.93], [3.246, 4.993, 9.351], [2.474, 0.512, 15.24], [5.188, 3.924, 10.479], [9.471, 7.399, 6.964], [4.366, 2.739, 11.259], [7.084, 4.106, 5.806], [9.124, 8.669, 13.243], [8.495, 2.744, 14.144], [6.557, 0.597, 10.968], [7.556, 3.933, 14.731], [10.009, 3.853, 5.551], [5.543, 4.683, 7.954], [5.411, 6.541, 9.903], [9.948, 7.428, 11.255], [8.725, 8.505, 11.666], [5.413, 2.034, 15.176], [5.463, 6.792, 13.704], [2.164, 1.002, 7.943], [5.661, 7.804, 10.916], [2.068, 5.464, 8.366], [7.964, 2.038, 12.757], [4.338, 1.492, 10.176], [5.456, 2.406, 12.497], [8.352, 6.4, 7.596], [6.032, 5.204, 6.48], [10.206, 9.215, 8.737], [9.304, 3.247, 22.324], [1.798, 10.108, 21.705], [9.406, 1.503, 20.268], [8.94, 5.382, 16.764], [0.259, 8.966, 15.486], [0.87, 6.662, 17.84], [3.24, 8.508, 22.153], [9.87, 3.314, 18.358], [4.597, 6.195, 18.334], [4.834, 7.673, 16.858], [9.882, 8.591, 23.968], [5.844, 3.678, 21.095], [1.828, 1.513, 23.63], [3.009, 1.471, 21.967], [0.731, 8.711, 17.436], [5.024, 5.619, 21.094], [4.435, 3.449, 14.194], [4.057, 3.29, 22.12], [8.615, 1.328, 22.119], [0.472, 0.059, 19.95], [9.765, 10.224, 18.276], [6.739, 4.664, 22.864], [5.862, 10.276, 21.058], [4.989, 5.255, 13.714], [9.694, 6.941, 22.082], [7.141, 7.654, 23.895], [5.866, 6.528, 22.943], [6.288, 0.09, 13.662], [9.809, 10.083, 21.828], [1.433, 3.463, 21.83], [1.909, 8.559, 23.784], [7.751, 4.038, 20.393], [0.749, 2.034, 16.234], [0.555, 6.834, 23.543], [1.652, 6.723, 21.845], [1.778, 1.712, 20.194], [5.903, 7.141, 19.865], [2.575, 4.941, 20.058], [1.821, 4.938, 23.853], [6.674, 0.646, 15.832], [1.91, 4.035, 17.833], [9.201, 7.878, 17.596], [8.143, 2.596, 18.932], [6.696, 1.748, 21.155], [8.648, 5.151, 22.084], [0.544, 8.506, 19.705], [3.696, 10.441, 17.957], [7.1, 3.654, 17.617], [1.615, 6.829, 19.744], [2.952, 5.084, 22.144], [0.44, 3.296, 23.524], [3.263, 7.891, 20.252], [8.311, 8.451, 22.49], [9.824, 1.331, 23.812], [7.927, 9.425, 18.198], [10.35, 5.402, 19.949], [4.94, 9.992, 16.304], [7.308, 10.244, 22.488], [3.926, 4.255, 18.045], [9.845, 5.122, 23.865], [3.405, 1.889, 17.302], [5.325, 8.299, 21.706], [7.336, 6.782, 21.498], [1.738, 10.357, 18.3], [3.87, 6.674, 23.205], [4.236, 10.432, 22.391], [7.261, 0.891, 17.908], [4.462, 0.34, 19.728], [0.982, 3.596, 19.615], [7.374, 9.112, 20.187], [4.965, 3.327, 19.384], [0.616, 10.181, 23.418], [2.975, 8.46, 17.263], [0.912, 1.092, 12.651], [0.929, 3.291, 11.942], [10.048, 3.177, 13.985], [7.032, 6.959, 13.844], [6.778, 4.707, 16.251], [7.599, 6.449, 19.018], [4.049, 9.831, 14.143], [0.319, 4.334, 16.042], [5.722, 8.618, 18.396], [2.009, 9.194, 12.924], [8.482, 7.42, 15.345], [6.556, 6.538, 16.399], [0.14, 0.561, 14.692], [2.632, 3.268, 15.09], [0.568, 7.644, 13.386], [7.559, 9.322, 16.178], [9.252, 6.156, 18.387], [0.106, 6.113, 14.714], [4.554, 7.66, 14.802], [8.496, 1.449, 15.185]]}, "structure_after_r2SCAN": {"cell_angstrom": [10.5, 10.5, 29.0], "elements": "O O Si Si Si O O O Si O O Si O O Si O Si O Si Si O O O O O Si O Si O O O O Si O Si Si O O Si O O O O Si O O O O O O Si O O Si O O O O O O Si O Si O Si Si O O O Si Si O O O O O O O Hf O O Hf O Hf O Hf Hf O Hf O Hf Hf O O Hf O O O Hf O O O O O O Hf O O Hf O O Hf O O Hf O Hf O Hf O Hf Hf Hf O Hf O Hf O O O Hf O O O O O O O O O Hf O O Hf O O Dy O O Ti O Dy Dy O O Dy O Dy O Dy O Ti O O O", "tags": "111000111001100110111010000111100000001000100111101011110011111010111000221111211121221112211211222122211221112111112111122122111212121122111112111111111111111111111", "positions_angstrom": [[4.843, 9.162, 10.339], [10.302, 1.216, 9.315], [10.051, 6.177, 10.066], [5.177, 0.056, 6.77], [10.236, 8.836, 7.156], [8.065, 0.122, 8.47], [3.244, 3.307, 12.199], [1.867, 10.473, 10.363], [6.587, 1.077, 12.36], [1.141, 4.42, 7.55], [4.697, 5.555, 5.59], [2.074, 0.076, 11.974], [4.86, 7.471, 12.196], [2.021, 5.082, 5.185], [1.091, 3.98, 5.984], [4.868, 4.172, 16.024], [2.278, 1.728, 15.836], [6.965, 6.523, 6.733], [9.37, 10.411, 9.412], [4.869, 5.083, 9.378], [0.943, 6.342, 9.195], [5.476, 10.496, 8.333], [8.662, 6.538, 9.216], [4.266, 1.364, 6.371], [8.49, 2.088, 6.741], [3.159, 6.142, 5.716], [2.283, 10.496, 5.4], [5.243, 0.182, 9.901], [10.261, 4.895, 11.004], [1.74, 2.633, 10.105], [7.202, 8.077, 11.077], [9.384, 10.019, 6.36], [2.674, 8.983, 5.914], [4.204, 9.258, 6.491], [2.622, 1.268, 6.384], [8.585, 3.684, 6.397], [8.774, 4.814, 7.577], [2.877, 6.382, 7.303], [1.451, 1.243, 9.396], [6.706, 0.15, 6.164], [2.934, 7.616, 5.032], [1.292, 8.655, 6.745], [3.55, 0.553, 12.392], [8.154, 0.487, 6.892], [1.854, 2.555, 5.805], [9.031, 9.937, 10.917], [3.24, 4.98, 9.349], [2.411, 0.275, 15.111], [5.217, 3.945, 10.459], [9.471, 7.399, 6.964], [4.396, 2.738, 11.187], [7.084, 4.106, 5.806], [9.066, 8.589, 13.168], [8.431, 2.605, 13.971], [6.528, 0.528, 10.846], [7.342, 3.721, 14.443], [10.009, 3.853, 5.551], [5.543, 4.683, 7.954], [5.4, 6.567, 9.788], [9.909, 7.442, 11.171], [8.674, 8.498, 11.586], [5.245, 1.724, 15.028], [5.396, 6.641, 13.514], [2.164, 1.002, 7.943], [5.615, 7.816, 10.81], [2.068, 5.464, 8.366], [7.993, 1.867, 12.582], [4.306, 1.513, 10.102], [5.487, 2.328, 12.401], [8.352, 6.4, 7.596], [6.032, 5.204, 6.48], [10.206, 9.215, 8.737], [9.267, 2.954, 21.998], [1.761, 9.814, 21.379], [9.408, 1.269, 19.948], [8.838, 5.169, 16.367], [0.187, 8.732, 15.239], [0.776, 6.329, 17.524], [3.204, 8.214, 21.827], [9.777, 3.185, 18.057], [4.54, 5.939, 18.063], [4.775, 7.483, 16.641], [9.846, 8.298, 23.642], [5.81, 3.367, 20.812], [1.792, 1.219, 23.304], [2.973, 1.178, 21.641], [0.694, 8.421, 17.161], [4.977, 5.315, 20.795], [4.43, 3.291, 14.088], [4.021, 2.996, 21.794], [8.579, 1.035, 21.793], [0.43, -0.212, 19.643], [9.714, 9.941, 17.993], [6.703, 4.37, 22.538], [5.828, 9.969, 20.722], [4.866, 5.133, 13.52], [9.658, 6.648, 21.756], [7.105, 7.361, 23.569], [5.829, 6.234, 22.617], [6.295, -0.054, 13.495], [9.772, 9.789, 21.502], [1.397, 3.17, 21.504], [1.873, 8.266, 23.458], [7.705, 3.766, 20.081], [0.67, 1.826, 16.011], [0.518, 6.54, 23.217], [1.615, 6.43, 21.519], [1.731, 1.432, 19.874], [5.842, 6.818, 19.575], [2.542, 4.644, 19.742], [1.784, 4.645, 23.527], [6.63, 0.461, 15.656], [1.849, 3.774, 17.566], [9.147, 7.592, 17.338], [8.092, 2.346, 18.637], [6.676, 1.452, 20.809], [8.612, 4.858, 21.758], [0.542, 8.218, 19.376], [3.603, 10.238, 17.717], [7.094, 3.36, 17.277], [1.571, 6.525, 19.425], [2.916, 4.791, 21.818], [0.404, 3.002, 23.198], [3.221, 7.596, 19.941], [8.274, 8.157, 22.164], [9.788, 1.037, 23.486], [7.891, 9.137, 17.945], [10.306, 5.136, 19.677], [4.896, 9.758, 16.149], [7.272, 9.951, 22.162], [3.873, 3.988, 17.782], [9.808, 4.828, 23.539], [3.328, 1.693, 17.108], [5.289, 8.006, 21.38], [7.294, 6.49, 21.175], [1.653, 10.11, 17.99], [3.834, 6.381, 22.879], [4.2, 10.138, 22.065], [7.219, 0.613, 17.709], [4.36, 0.149, 19.492], [0.911, 3.306, 19.316], [7.416, 8.821, 19.932], [4.988, 3.084, 19.066], [0.58, 9.887, 23.092], [2.881, 8.187, 17.027], [0.903, 1.067, 12.585], [0.948, 3.302, 11.95], [9.95, 3.124, 13.872], [6.975, 6.764, 13.608], [6.797, 4.559, 16.018], [7.549, 6.128, 18.692], [4.034, 9.711, 13.98], [0.33, 4.177, 15.798], [5.661, 8.387, 18.234], [1.97, 9.153, 12.807], [8.416, 7.264, 15.093], [6.491, 6.388, 16.17], [0.049, 0.347, 14.506], [2.572, 3.06, 14.893], [0.566, 7.543, 13.215], [7.49, 9.108, 15.931], [9.197, 5.833, 18.072], [0.264, 5.895, 14.436], [4.506, 7.518, 14.615], [8.432, 1.324, 15.03]]}, "notes_on_the_results": {"known_limit": "Where our DFT code holds a lanthanide's 4f shell in the core, it uses pslibrary's PAW files with an added f projector. That projector was set by agreement with VASP, so a repeat in VASP isn't wholly independent. "}, "run_times": ["melt and quench of 2 cells with the learned potential PET-MAD, 64 runs (165 atoms): 1,990 to 5,839 s each on 4 vCPUs (AMD EPYC, Intel Xeon).", "r²SCAN relaxation in our DFT code, 128 runs (165 atoms): 114 to 1,464 s each on 16 vCPUs (AMD EPYC, Intel Xeon).", "HSE06 single point in our DFT code, 4 runs (165 atoms): 517 to 882 s each on 16 vCPUs (AMD EPYC)."]}